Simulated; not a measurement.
{"formula": "K2SrTh2Mo6O24", "space_group": "P-1", "property": "band gap", "method": {"name": "HSE06, without phonons or spin–orbit coupling, but for the values that name the coupling", "program": "dft"}, "notes": ["The change that spin–orbit coupling makes to the gap is from HSE06 made self-consistent with it.", "Coordinates of k are in the reciprocal axes of the conventional cell."], "values": {"band_gap_eV": 4.02, "gap_type": "indirect, but nearly direct", "valence_top_at": "zone-boundary point k = (0.5, −0.5, 0)", "conduction_bottom_at": "zone-boundary point k = (0, 0.5, −0.5)", "least_direct_gap_eV": 4.03, "least_direct_gap_at": "zone-boundary point k = (0, 0.5, −0.5)", "band_gap_with_spin_orbit_eV": 4.01, "gap_type_with_spin_orbit": "direct, or nearly so", "least_direct_gap_with_spin_orbit_eV": 4.01}, "structure": {"cell": {"a": 7.996, "b": 8.303, "c": 16.005, "alpha": 101.59, "beta": 103.01, "gamma": 96.64}, "sites": [["K", "2i", 0.1439, -0.007, 0.1596], ["K", "2i", 0.2, 0.2216, 0.4398], ["Sr", "2i", 0.3372, 0.8695, 0.8404], ["Th", "2i", 0.0539, 0.4993, 0.1601], ["Th", "2i", 0.3112, 0.8084, 0.5023], ["Mo", "2i", 0.0879, 0.5512, 0.6482], ["Mo", "2i", 0.1433, 0.1743, 0.6678], ["Mo", "2i", 0.2264, 0.2517, 0.9972], ["Mo", "2i", 0.3903, 0.6666, 0.0202], ["Mo", "2i", 0.4595, 0.8685, 0.3154], ["Mo", "2i", 0.4804, 0.5081, 0.6619], ["O", "2i", 0.0401, 0.6737, 0.7456], ["O", "2i", 0.0521, 0.3238, 0.9221], ["O", "2i", 0.0544, 0.8843, 0.4182], ["O", "2i", 0.087, 0.3666, 0.73], ["O", "2i", 0.126, 0.043, 0.7372], ["O", "2i", 0.1253, 0.5495, 0.414], ["O", "2i", 0.1248, 0.2471, 0.0862], ["O", "2i", 0.133, 0.7085, 0.5917], ["O", "2i", 0.1895, 0.0458, 0.9379], ["O", "2i", 0.2111, 0.3866, 0.5985], ["O", "2i", 0.2136, 0.6574, 0.9222], ["O", "2i", 0.2486, 0.7633, 0.2547], ["O", "2i", 0.2716, 0.5417, 0.0759], ["O", "2i", 0.276, 0.052, 0.5964], ["O", "2i", 0.317, 0.4368, 0.2618], ["O", "2i", 0.3497, 0.6153, 0.728], ["O", "2i", 0.3845, 0.3875, 0.9398], ["O", "2i", 0.4116, 0.868, 0.0818], ["O", "2i", 0.4083, 0.2877, 0.7271], ["O", "2i", 0.4119, 0.9983, 0.417], ["O", "2i", 0.4699, 0.6921, 0.4062], ["O", "2i", 0.4576, 0.2589, 0.0613], ["O", "2i", 0.4837, 0.6369, 0.5858], ["O", "2i", 0.4957, 0.0297, 0.2643]], "relaxed_in": "r²SCAN", "starting_structure": "a measured one from the Crystallography Open Database"}, "ground_state": {"method": "r²SCAN", "program": "dft", "energy_above_hull_meV_per_atom": 27, "band_gap_eV": 2.97, "band_gap_with_spin_orbit_eV": 2.96, "magnetic_order": "none"}, "notes_on_the_results": {"on_the_method": {"known_error": "In our tests on 35 oxides of early transition metals to which it gave over 4 eV, HSE06's gap was always wider than the measured one, mostly an edge of absorption, by 1.0 eV on average."}}, "run_times": {"this_property": ["HSE06 single point with band energies, 2 runs (70 atoms): 45 s (4 k-points, bands at 2 k-points) and 97 s (9 k-points, bands at 7 k-points) on 32 vCPUs (Intel Xeon).", "HSE06+SOC single point with band energies (70 atoms, 4 k-points, bands at 2 k-points): 9.0 min on 32 vCPUs (Intel Xeon).", "Together these used 6.1 vCPU-hours."]}}